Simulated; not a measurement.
{"formula": "CaMg2Ti2O7", "space_group": "Cmc2_1", "property": "relaxed structure and formation energy", "method": {"name": "r²SCAN", "program": "dft", "known_error": "On oxides and halides in our tests, it missed measured formation enthalpies by 0.07 eV per atom and volumes by 1% on average. Its competing phases and elements may have used any of our builds. Put on one zero, their energies agreed within 0.13 meV per atom in nine of ten, but about one magnetic run in fifty ended in another state."}, "notes": ["A learned potential took the relaxation's first steps, and DFT finished it. No distortion of lower symmetry was looked for, except any that an order of spins or orbitals brings, so the crystal may be unstable against one.", "The hull is built from a list of measured and predicted phases of these elements, in the same method. Most of those were relaxed by a learned potential and then loosely by DFT, which in a few left the potential's cell as it was.", "In our tests the cohesive energies of 22 transition metals missed by 0.4 eV per atom on average, and a compound carries its elements' errors in proportion.", "A label such as O1 counts that element's sites, in the structure's order.", "The formation energy is relative to fcc Ca, hcp Mg, ω-Ti (lower in r²SCAN than its usual form) and O₂ molecules.", "Our list of phases has no other structure of this formula, so none was compared.", "In a wide-gap oxide of Ti, V, Nb, Ta, Mo or W, the gap in r²SCAN is typically 0 to 15% below the measured edge of absorption, by our tests."], "structure": {"cell": {"a": 17.934, "b": 5.277, "c": 5.393}, "sites": [["Ca", "4a", 0, 0.2367, 0], ["Mg", "8b", 0.1943, 0.2155, 0.114], ["Ti", "8b", 0.109, 0.2531, 0.5596], ["O", "4a", 0, 0.329, 0.5679], ["O", "8b", 0.0895, 0.0548, 0.2451], ["O", "8b", 0.1279, 0.4316, 0.8657], ["O", "8b", 0.2092, 0.1479, 0.4969]], "relaxed_in": "r²SCAN", "before_relaxation": {"source": "a calculated one from the Open Quantum Materials Database", "space_group": "Cmc2_1", "cell": {"a": 17.919, "b": 5.282, "c": 5.388}, "sites": [["Ca", "4a", 0, 0.235, 0], ["Mg", "8b", 0.1945, 0.2116, 0.116], ["Ti", "8b", 0.1088, 0.2559, 0.5588], ["O", "4a", 0, 0.3332, 0.5716], ["O", "8b", 0.0889, 0.0568, 0.2492], ["O", "8b", 0.1283, 0.4268, 0.8752], ["O", "8b", 0.21, 0.1476, 0.4967]]}}, "values": {"formation_energy_eV_per_atom": -3.231, "energy_above_hull_meV_per_atom": 51, "cohesive_energy_eV_per_atom": 6.13, "band_gap_eV": 3.02, "gap_is_direct": false, "least_direct_gap_eV": 3.04, "density_g_per_cm3": 3.86, "volume_Å3_per_atom": 10.63, "magnetic_order": "none", "dimensions_of_bonding": 3, "is_polar": true, "nearest_neighbours_Å": {"Ti–O": 1.91, "Mg–O": 1.98, "Ca–O": 2.29}, "neighbours": {"Ca": "8 O at 2.29 to 2.62 Å [1 more O at 3.01 Å]", "Mg": "6 O (5 at 1.98 to 2.18 and 1 at 2.59 Å) [1 more O at 3.09 Å]", "Ti": "6 O at 1.91 to 2.02 Å [TiO₆ octahedron, angles 82 to 97°]", "O1": "2 Ti at 1.99 Å (157° apart) and 2 Ca at 2.32 and 2.38 Å", "O2": "2 Ti at 1.94 and 2.02 Å, 1 Mg at 2.18 Å and 2 Ca at 2.29 and 2.61 Å", "O3": "2 Ti at 1.93 and 1.99 Å, 2 Mg at 2.12 and 2.59 Å and 1 Ca at 2.62 Å", "O4": "1 Ti at 1.91 Å and 3 Mg (1 at 1.98, 1 at 2.04 and 1 at 2.11 Å)"}, "shortest_distances_of_other_pairs_Å": {"Mg–Ti": 2.86, "Ca–Ti": 3.08, "Mg–Mg": 3.31, "Ca–Mg": 3.54, "Ca–Ca": 3.68, "Ti–Ti": 3.75}, "lowest_mixture_of_other_formulas": [{"formula": "CaTiO3", "space_group": "Pnma", "share_of_atoms": 0.417, "formation_energy_eV_per_atom": -3.447, "structure_is_from": "the Materials Project"}, {"formula": "MgTiO3", "space_group": "R-3", "share_of_atoms": 0.417, "formation_energy_eV_per_atom": -3.241, "structure_is_from": "the Materials Project"}, {"formula": "MgO", "space_group": "Fm-3m", "share_of_atoms": 0.167, "formation_energy_eV_per_atom": -2.973, "structure_is_from": "the Materials Project"}], "energy_above_that_mixture_meV_per_atom": 51}, "notes_on_the_results": {"notes": ["Through its 8 O, Ca shares faces with 2 Ti, edges with 2 Ca, 2 Mg and 4 Ti, and corners with 2 Ca, 4 Mg and 2 Ti. Through its 6 O, Mg shares a face with 1 Ti, edges with 1 Ca and 2 Ti, and corners with 2 Ca, 8 Mg (Mg–O–Mg 111 to 117°) and 2 Ti. Through its 6 O, Ti shares faces with 1 Ca and 1 Mg, edges with 2 Ca and 2 Mg, and corners with 1 Ca, 2 Mg and 5 Ti (Ti–O–Ti 146 to 157°).", "No moments survive from a start with parallel spins.", "The band gap is indirect, from a point near k = (0, 0.07, 0) to the zone-boundary point k = (1, 0, 0). The least direct gap lies at Γ. Here k is in the reciprocal axes of the conventional cell."]}, "run_times": {"relaxation_and_ground_state": ["The learned potential PET-MAD, first guess at the structure, which DFT may not use (24 atoms): 11 s on 4 vCPUs (Intel Xeon).", "r²SCAN single point (24 atoms, 36 k-points, spin-polarised): 26 s on 4 vCPUs (AMD EPYC).", "r²SCAN single point (24 atoms, 200 k-points): 14 s on 16 vCPUs (AMD EPYC).", "r²SCAN relaxation (24 atoms, 36 k-points, 7 steps): 16 s on 16 vCPUs (AMD EPYC).", "r²SCAN single point with band energies (24 atoms, 36 k-points, bands at 72 k-points): 25 s on 16 vCPUs (AMD EPYC).", "r²SCAN single point with band energies, 2 runs (24 atoms, 36 k-points): 19 s (bands at 7 k-points) and 25 s (bands at 17 k-points) on 4 vCPUs (AMD EPYC).", "Together these used 20 vCPU-minutes."]}}